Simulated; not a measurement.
{"formula": "CrBr2·2H2O", "space_group": "C2/m", "property": "orbital make-up of the electronic states", "method": {"name": "r²SCAN+U+rVV10 (U = 1 eV on Cr), with Löwdin's projections of the states", "program": "our DFT code", "known_error": "In our tests on eleven compounds of Cr to Ni, VASP's U, which acts on other orbitals than our DFT code's, gave the d states 1 to 9 points more of the valence edge, in one made the lowest empty state another band's, and moved the d states' centre up by up to 0.4 eV and the anion's p down by up to 0.6 in the five where those were compared, while another choice of orbitals often changes a share by 10 to 60% of itself."}, "notes": ["Our DFT code projects the states on free atoms' orbitals, made orthogonal by Löwdin's method, and our own script averages over energy, so counts and shares are approximate.", "A shell's centre is the mean energy of the middle 80% of its filled states, over all its element's atoms, and its marks are the means around their 10% and 90% points. Its count includes its share of the bonds, so a formally empty shell has one too.", "Energies are from the valence-band top, and states are counted down to −12 eV. A shell may have gaps between its marks, so its centre is a mean and needn't be a level. Weight in a distant band can pull a mark far out, and the centre too.", "The U lowers the filled states of the shell that it acts on and raises the empty ones, so these figures depend on its size.", "The shares of the highest filled and the lowest empty state are means over any states that are degenerate with them. Those within 0.3 eV can differ, since a flatter band nearby can outweigh that state.", "The rest of the states lies in shells that aren't named, such as most elements' outer s, or in no orbital, as between the atoms. Most metals' empty p shells aren't projected on, so their neighbours' counts and shares take in part of that weight.", "These states are calculated without spin–orbit coupling, which would split Br 4p.", "The remaining notes are on the crystal's structure and ground state.", "In our tests on oxides, the gap in r²SCAN with a U missed measured ones by 0.5 eV on average, and was about as often too wide as too narrow.", "r²SCAN+U+rVV10 can choose the wrong magnetic order, or give one to a crystal that really has none."], "caution": "Some of these results are doubtful; see the notes after them.", "structure": {"cell": {"a": 7.602, "b": 8.499, "c": 3.909, "beta": 95.6}, "sites": [["Cr", "2a", 0, 0, 0], ["O", "4g", 0, 0.2376, 0], ["H", "8j", 0.0792, 0.3051, 0.1471], ["Br", "4i", 0.2511, 0, 0.5741]], "relaxed_in": "r²SCAN+U+rVV10 (U = 1 eV on Cr)", "starting_structure": "a calculated one from the Open Quantum Materials Database"}, "values": {"filled_shells": {"Cr 3d": {"electrons_per_atom": 4.4, "centre_eV": -2.11, "lower_mark_eV": -5.0, "upper_mark_eV": -0.5}, "O 2p": {"electrons_per_atom": 5.0, "centre_eV": -7.14, "lower_mark_eV": -10.3, "upper_mark_eV": -3.9}, "H 1s": {"electrons_per_atom": 0.4, "centre_eV": -9.7, "lower_mark_eV": -10.4, "upper_mark_eV": -5.4}, "Br 4p": {"electrons_per_atom": 5.6, "centre_eV": -3.37, "lower_mark_eV": -4.6, "upper_mark_eV": -2.4}}, "shares_within_0.3_eV_of_the_valence_band_top_percent": {"Cr 3d": 62, "Br 4p": 33, "O 2p": 1, "H 1s": 1, "the rest": 4}, "shares_within_0.3_eV_of_the_conduction_band_bottom_percent": {"Cr 3d": 71, "Br 4p": 12, "O 2p": 4, "H 1s": 1, "the rest": 11}, "shares_of_the_highest_filled_state_percent": {"Cr 3d": 58, "Br 4p": 34, "O 2p": 1, "H 1s": 1, "the rest": 6}, "shares_of_the_lowest_empty_state_percent": {"Cr 3d": 73, "Br 4p": 10, "O 2p": 2, "H 1s": 1, "the rest": 14}, "other_spins_edge_below_the_valence_band_top_eV": 2.43, "other_spins_edge_above_the_conduction_band_bottom_eV": 1.62, "top_and_bottom_have_opposite_spins": false}, "ground_state": {"method": "r²SCAN+U+rVV10", "program": "our DFT code", "energy_above_hull_meV_per_atom": 9, "magnetic_order": "ferromagnetic"}, "notes_on_the_results": {"notes": ["What a shell has below the lowest energy that is counted, as in the 2s bands of N, O and F, is left out, so its count can be short. That limit may run through a band here, so the marks and centres of O 2p and H 1s may depend on it.", "The remaining notes are on the crystal's structure and ground state.", "The electrons with a U may settle in several states, and this is the lowest that a search found in this cell."]}, "run_times": {"this_property": ["Our DFT code, r²SCAN+U+rVV10 single point with density of states (9 atoms, 175 k-points, 1,400-point k-mesh for the density of states, spin-polarised): 28 s on 16 vCPUs (Intel Xeon)."]}}